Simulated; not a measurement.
{"formula": "Cu3Sn", "space_group": "P6_3/mmc", "property": "dilute substitutional solute", "of": {"solute": "Ga"}, "method": {"name": "r²SCAN supercell, relaxed in a fixed cell and corrected for its strain", "program": "dft", "known_error": "In pure non-magnetic metals, plain r²SCAN missed 22 measured heats of solution by 0.13 eV on average and up to 0.5, 32 changes of volume by 0.6 Å³ and up to 3.8, with transition metals' the worst, and 18 bindings with a vacancy by 0.07 eV and up to 0.2, and all three heats at saturation were 0.3 to 0.7 eV too high; no compound was checked."}, "notes": ["One atom of Ga took the place of one of Sn or Cu in a supercell of 48 atoms that repeats every 9.5 Å, and the atoms were relaxed in the fixed cell. Each of two unlike sites was calculated.", "The values leave out spin–orbit coupling.", "The remaining notes are on the crystal's structure and ground state.", "r²SCAN puts grey tin, the reference for Sn, about 0.1 eV per atom too far below white tin, the metal (against the real difference in Mehl et al., arXiv:2010.07168). So a metal's formation energy can be about 0.1 eV too high for each Sn atom, as our fit to measured intermetallics also finds, with a wide scatter. That changes its energy above the hull only where elemental Sn is a competing phase."], "structure": {"cell": {"a": 5.512, "c": 4.27}, "sites": [["Cu", "6h", 0.8446, 0.6892, 0.25], ["Sn", "2c", "1/3", "2/3", 0.25]], "relaxed_in": "r²SCAN", "starting_structure": "a calculated one from the Materials Project"}, "values": {"replaces": "Sn", "heat_of_solution_from_its_element_eV": -0.36, "chemical_potential_of_the_replaced_atom_for_that_heat_from_its_element_eV": 0.0, "heat_of_solution_at_saturation_eV": 0.08, "change_of_volume_Å3_per_solute_atom": -7.0}, "ground_state": {"method": "r²SCAN", "program": "dft", "energy_above_hull_meV_per_atom": 26, "magnetic_order": "none"}, "notes_on_the_results": {"notes": ["Its heat of solution on Sn is −0.36 eV, counted from α-Ga (space group Cmce), so dissolving it gives off heat. By these energies the host lies above a mixture of other phases, and so can't grow in equilibrium. The conditions that those would set stand in for its growth, with a chemical potential, counted from the element at 0 K, of 0.00 eV for Sn. The heat would be 0.42 eV on Cu. At saturation the heat on Sn is 0.08 eV, with chemical potentials, counted from the elements at 0 K, of −0.45 eV for Ga and 0.00 eV for Sn, in equilibrium with elemental Cu, elemental Sn and solid Cu₅Ga (structure by analogy). That heat depends on how stable solid Cu₅Ga really is, for which only a predicted structure was used. The higher the heat at saturation, the less dissolves. The host lies 26 meV per atom above its competing phases of other formulas, and is taken as level with them for the chemical potentials, which is a convention: setting them by the host and some of those phases could move a heat by many times that much.", "With the Ga on Sn, relaxing moves the nearest atoms: 12 Cu by 0.09 Å inwards. The Ga stays on the site, and as nearest neighbours has 12 Cu at 2.63 to 2.67 Å. By the cell's stress and the host's bulk modulus, each atom of Ga would shrink the crystal by 7.0 Å³, or 50% of a mean atom's volume. For the fixed cell's strain, 0.02 eV has been taken off its energy there. This state has no moments, and no run started with one on the solute.", "On Cu the Ga would change the volume by +5.6 Å³, and has 8 Cu at 2.49 to 3.16 Å and 4 Sn at 2.87 to 2.93 Å.", "No site between the atoms was calculated. Each cell was relaxed again after the Ga had been pushed 0.3 Å off its place, so that no symmetry could hold it. That gained no more than 0.02 eV. A lower form may still have been missed. Zero-point motion and the entropy of vibrations are left out."]}, "run_times": {"this_property": ["Choice of a supercell: 2 s on 16 vCPUs (Intel Xeon).", "r²SCAN single point, 3 runs (8 atoms, 1,296 k-points): 19 to 21 s each on 4 vCPUs (AMD EPYC), summing to 59 s.", "r²SCAN single point, 4 runs (48 atoms): from 61 s (3×3×3 k-mesh, spin-polarised) to 3.4 min (6×6×6 k-mesh) on 16 vCPUs (AMD EPYC), summing to 7.7 min.", "r²SCAN relaxation in a fixed cell, 6 runs (48 atoms, 3×3×3 k-mesh): from 42 s (4 steps) to 1.9 min (5 steps) on 16 vCPUs (AMD EPYC), summing to 6.9 min.", "Together these used 4.0 vCPU-hours.", "Its runs, timed or not, include those on the perfect crystal, but not any shared ones behind its elements' energies and its competing phases."]}}